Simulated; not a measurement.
{"formula": "YSc2Mg5", "space_group": "I4/mmm", "property": "relaxed structure and formation energy", "method": {"name": "r²SCAN", "program": "dft", "known_error": "On alloys and other crystals with few anions or none in our tests, it missed measured formation enthalpies by 0.05 eV per atom and volumes by 1.5% on average. Its competing phases and elements may have used one too. Put on one zero, their energies agreed within 0.13 meV per atom in nine of ten, but about one magnetic run in fifty ended in another state."}, "notes": ["A learned potential took the relaxation's first steps, and DFT finished it. No distortion of lower symmetry was looked for, except any that an order of spins or orbitals brings, so the crystal may be unstable against one.", "The hull is built from a list of measured and predicted phases of these elements, in the same method. Most of those were relaxed by a learned potential and then loosely by DFT, which in a few left the potential's cell as it was.", "In our tests the cohesive energies of 22 transition metals missed by 0.4 eV per atom on average, and a compound carries its elements' errors in proportion.", "The states at the Fermi level are averaged over about 0.1 eV.", "A label such as Mg1 counts that element's sites, in the structure's order.", "Our list of phases has no other structure of this formula, so none was compared."], "caution": "Some of these results are doubtful; see the notes after them.", "values": {"formation_energy_eV_per_atom": -0.062, "energy_above_hull_meV_per_atom": 6, "cohesive_energy_eV_per_atom": 2.65, "band_gap_eV": 0.0, "states_at_fermi_level_per_eV_per_atom": 0.54, "unenhanced_sommerfeld_coefficient_mJ_per_K2_per_mol_of_atoms": 1.27, "density_g_per_cm3": 2.6, "volume_Å3_per_atom": 23.98, "magnetic_order": "ferromagnetic", "kind_of_order_is_decided_in_this_method": true, "net_moment_μB_per_formula_unit": 0.65, "dimensions_of_bonding": 3, "is_polar": false, "nearest_neighbours_Å": {"Sc–Mg": 3.07, "Mg–Mg": 3.18, "Y–Mg": 3.18}, "neighbours": {"Y": "12 Mg (8 at 3.18 and 4 at 3.63 Å) and 2 Sc at 3.71 Å", "Sc": "9 Mg (4 at 3.07, 4 at 3.15 and 1 at 3.55 Å), 4 Sc at 3.64 Å and 1 Y at 3.71 Å", "Mg1": "8 Mg at 3.18 Å, 2 Sc at 3.55 Å and 4 Y at 3.63 Å", "Mg2": "4 Sc (2 at 3.07 and 2 at 3.15 Å), 2 Y at 3.18 Å and 7 Mg (2 at 3.18, 1 at 3.50 and 4 at 3.63 Å)"}, "lowest_mixture_of_other_formulas": [{"formula": "ScMg", "space_group": "Pm-3m", "share_of_atoms": 0.5, "formation_energy_eV_per_atom": -0.039, "structure_is_from": "the Materials Project"}, {"formula": "YMg3", "space_group": "Fm-3m", "share_of_atoms": 0.5, "formation_energy_eV_per_atom": -0.097, "structure_is_from": "the Materials Project"}], "energy_above_that_mixture_meV_per_atom": 6}, "structure": {"cell": {"a": 5.138, "c": 14.533}, "sites": [["Y", "2a", 0, 0, 0], ["Sc", "4e", 0, 0, 0.2555], ["Mg", "2b", 0, 0, 0.5], ["Mg", "8g", 0, 0.5, 0.1294]], "relaxed_in": "r²SCAN", "before_relaxation": {"source": "a calculated one from the Alexandria database", "space_group": "I4/mmm", "cell": {"a": 5.126, "c": 14.601}, "sites": [["Y", "2a", 0, 0, 0], ["Sc", "4e", 0, 0, 0.2552], ["Mg", "2b", 0, 0, 0.5], ["Mg", "8g", 0, 0.5, 0.1291]]}}, "notes_on_the_results": {"notes": ["The formation energy is relative to hcp Y (ferromagnetic in r²SCAN, unlike the real metal; the moments lower it by about 40 meV per atom), hcp Sc (ferromagnetic in r²SCAN, unlike the real metal; the moments lower it by about 40 meV per atom) and hcp Mg.", "The relaxed crystal is itself among the listed phases, one from Alexandria.", "DFT often gives a metal weak moments that the real one lacks, so this one's may not be real."]}, "run_times": {"relaxation_and_ground_state": ["The learned potential PET-MAD, first guess at the structure, which DFT may not use (8 atoms): 17 s on 4 vCPUs (AMD EPYC).", "r²SCAN single point, 9 runs: from 6 s (8 atoms, 200 k-points, light settings) to 54 s (16 atoms, 100 k-points, spin-polarised, light settings) on 4 vCPUs (AMD EPYC), summing to 3.3 min.", "r²SCAN single point, 5 runs (16 atoms, spin-polarised): from 17 s (128 k-points, light settings) to 29 s (144 k-points, light settings) on 16 vCPUs (AMD EPYC), summing to 1.9 min.", "r²SCAN relaxation (8 atoms, 200 k-points, spin-polarised, 5 steps): 11 s on 16 vCPUs (AMD EPYC).", "r²SCAN single point with band energies (8 atoms, 512 k-points, bands at 128 k-points, spin-polarised): 14 s on 16 vCPUs (AMD EPYC).", "Together these used 51 vCPU-minutes."]}}